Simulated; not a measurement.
{"formula": "CaYCuTe2Se", "space_group": "Cmcm", "property": "electric field gradients and quadrupole couplings", "method": {"name": "r²SCAN+rVV10", "program": "dft", "known_error": "In our tests on 74 crystals, 83 quadrupole couplings of various elements lay typically 10% from the measured ones, and within 25% four times in five, though small ones can be far off."}, "notes": ["The gradients are for atoms at rest. Vzz is the tensor's principal value of largest size. A coupling is the size of eQVzz/h, for the isotope's tabulated quadrupole moment Q (Stone, IAEA, INDC(NDS)-0833, 2021).", "Spin–orbit coupling is left out, which can move the gradients at and beside Te. In our tests it moved some heavy elements' by next to nothing, and Bi's in Bi₂Se₃ by over half.", "The remaining notes are on the crystal's structure and ground state.", "r²SCAN+rVV10 puts Cu's and Ag's filled d levels too high, so such a compound's gap is typically 0.6 to 1.1 eV too narrow, and can close.", "With spin–orbit coupling a gap in r²SCAN+rVV10 is usually too narrow, so it needn't be nearer the real one than the gap without."], "caution": "Some of these results are doubtful; see the notes after them.", "values": {"sites": {"Ca": {"Vzz_1e21_V_per_m2": -1.04, "asymmetry": 0.71, "isotope": "43Ca", "quadrupole_coupling_size_MHz": 1.03, "highest_NQR_line_MHz": 0.209}, "Y": {"Vzz_1e21_V_per_m2": -0.64, "asymmetry": 0.94}, "Cu": {"Vzz_1e21_V_per_m2": -0.25, "asymmetry": 0.38, "Vzz_axis": "along c", "isotope": "63Cu", "quadrupole_coupling_size_MHz": 1.33, "highest_NQR_line_MHz": 0.682}, "Te": {"Vzz_1e21_V_per_m2": 13.0, "asymmetry": 0.29}, "Se": {"Vzz_1e21_V_per_m2": 9.49, "asymmetry": 0.87}}}, "structure": {"cell": {"a": 4.175, "b": 13.958, "c": 10.667}, "sites": [["Ca", "4c", 0, 0.2668, 0.25], ["Y", "4a", 0, 0, 0], ["Cu", "4c", 0, 0.5219, 0.25], ["Te", "8f", 0, 0.3513, 0.5694], ["Se", "4c", 0, 0.9219, 0.25]], "relaxed_in": "r²SCAN+rVV10", "starting_structure": "a calculated one from the Open Quantum Materials Database"}, "ground_state": {"method": "r²SCAN+rVV10", "program": "dft", "energy_above_hull_meV_per_atom": 36, "magnetic_order": "none"}, "notes_on_the_results": {"notes": ["By Löwdin's projections, Cu's d orbitals hold 9.82 electrons, and dxy + dx²−y² − (dxz + dyz)/2 − dz² is +0.01, with z along the axis of Vzz. These counts move charge from anions to cations, so they compare only between sites with like neighbours, and to about 0.03 electron. A positive imbalance makes Vzz more positive, but uneven p orbitals, which aren't counted, often outweigh it.", "Where the asymmetry is near 1, Vzz's sign and axis say little."]}, "run_times": {"this_property": ["r²SCAN+rVV10 single point with electric field gradients (12 atoms, 144 k-points): 41 s on 4 vCPUs (AMD EPYC).", "r²SCAN+rVV10 single point (12 atoms, 144 k-points): 48 s on 4 vCPUs (AMD EPYC).", "Together these used 5.9 vCPU-minutes."]}}